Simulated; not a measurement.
{"formula": "CuReF6", "space_group": "P-1", "property": "magnetic ordering temperature, exchange couplings and magnons", "method": {"name": "r²SCAN fit to collinear orders' energies, with a classical Monte Carlo", "program": "The DFT code and UppASD 6.0.2", "known_error": "Our tests had too few crystals with such spins to give its error."}, "notes": ["The couplings are from the energies of collinear orders, with the relaxed crystal held. 24 runs were made, in cells of up to 32 atoms. The k-meshes have 48 to 90 points.", "The Curie–Weiss temperature is much rougher than an ordering temperature, and can have the wrong sign where couplings compete.", "The values leave out spin–orbit coupling.", "The remaining notes are on the crystal's structure and ground state.", "The magnetic orders were compared without spin–orbit coupling, which is strong on Re, and can change which is lowest.", "r²SCAN can choose the wrong magnetic order, or give one to a crystal that really has none."], "caution": "Some of these results are doubtful; see the notes after them.", "structure": {"cell": {"a": 4.949, "b": 5.03, "c": 5.38, "alpha": 63.91, "beta": 89.75, "gamma": 61.32}, "sites": [["Cu", "1a", 0, 0, 0], ["Re", "1f", 0.5, 0, 0.5], ["F", "2i", 0.1162, 0.1386, 0.2507], ["F", "2i", 0.248, 0.1469, 0.745], ["F", "2i", 0.4174, 0.4652, 0.2662]], "relaxed_in": "r²SCAN", "starting_structure": "a calculated one from the Alexandria database"}, "values": {"neel_temperature_K": null}, "ground_state": {"method": "r²SCAN", "program": "dft", "energy_above_hull_meV_per_atom": 0, "magnetic_order": "antiferromagnetic"}, "notes_on_the_results": {"notes": ["This fit gave KCuF₃ five times its measured temperature, so with spins on Cu none of the figures below is given as a value.", "They are fitted to E = −Σ J e·e over pairs of unit vectors, so a positive J favours parallel spins. There are 16 couplings, out to 6.2 Å, which take in those of longer bonds. Of the couplings, 12 are too small to tell from none, and taken as none. The fit has no separate term for one bond within that reach, at 6.22 Å, so its coupling is either missing or taken in by others. The fit misses the energies by 2.6 meV per spin, where those energies span 120 meV per spin. With only 7 of the couplings it misses by 5.2, so the others may be standing in for something else, and the results are rough. The spins are Cu 0.8 and Re 2.8 μB, by the orders' net moments.", "The chief couplings in meV, each with the first atom's number of such neighbours and how their spins lie: Cu–Re −31.8 (2 at 3.65 Å, opposed), −26.0 (2 at 3.66 Å, opposed); Cu–Cu −9.5 (2 at 4.95 Å, parallel); Re–Re −12.3 (2 at 5.38 Å, parallel).", "All of one atom's couplings add up to: Cu +96.8, Re +91.1 meV. In such a sum each counts as positive where it favours this order. In the model, parallel spins lie 116 meV per spin above this order, with the structure held.", "In the model this order is stable against every small turn, so no spiral, canting or other order lies lower.", "In a classical Monte Carlo (UppASD) it orders at 129 K, against 364 K in mean field. In one direction its order has next to no stiffness, since its layers or chains are hardly coupled or since couplings cancel, and a lone layer or chain of such spins never quite orders. So the Monte Carlo's figure is only an estimate: the temperature at which the order spreads across the finite sample that was simulated, or across one of its layers. Whether and where the real crystal orders would depend on its anisotropy and on quantum fluctuations, which are left out. The Curie–Weiss temperature is −329 K for these classical spins.", "Magnons, by UppASD's linear spin-wave theory without anisotropy: their band is 294 meV wide, and a softer mode lies below the long waves, so no speed is given for them.", "With the same couplings, quantum spins that all had one S would have mean-field and Curie–Weiss temperatures (S + 1)/S times as large as these classical ones. But the model's moments differ in size, and if the real spins do too, no such factor holds.", "The remaining notes are on the crystal's structure and ground state.", "The crystal's relaxation began in space group R-3 with 8 atoms in the primitive cell, and didn't keep that symmetry.", "Without a U, the gap in r²SCAN of a compound with moments on an open d shell can be several times too narrow."]}, "run_times": {"this_property": ["r²SCAN single point, 24 runs (spin-polarised): from 5 s (16 atoms, 90 k-points) to 72 s (32 atoms, 54 k-points) on 16 vCPUs, summing to 13 min.", "UppASD, classical Heisenberg Monte Carlo temperature scan with the model's ground state and spin waves (4 spins and 12 couplings per cell, supercells of some thousands of spins): 36 s on 16 vCPUs (AMD EPYC).", "Together these used 3.6 vCPU-hours."]}}